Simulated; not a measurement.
{"formula": "La3SnC", "space_group": "P-1", "property": "Mössbauer parameters", "of": {"nucleus": "119Sn"}, "method": {"name": "r²SCAN", "program": "dft", "known_error": "In our tests its isomer shifts missed 27 measured ones by 0.12 mm/s on average, and its splittings were typically a quarter off, and too large for tin(II)."}, "notes": ["The parameters are for atoms at rest. Velocities are for the γ ray of 23.87 keV. The splitting has the sign of eQVzz, for the excited level's tabulated quadrupole moment Q of −132 mb (Stone, IAEA, INDC(NDS)-0833, 2021).", "The isomer shift is against CaSnO₃ or SnO₂, from the density at the nucleus by a straight line that is fitted to the measured shifts of 27 sites. How well it ranks similar crystals hasn't been tested.", "Spin–orbit coupling is left out, which can move the gradients at and beside Sn. In our tests it moved some heavy elements' by next to nothing, and Bi's in Bi₂Se₃ by over half."], "values": {"sites": {"Sn": {"isomer_shift_mm_per_s": 1.86, "quadrupole_splitting_mm_per_s": 0.69, "Vzz_1e21_V_per_m2": -7.81, "asymmetry": 0.68, "Vzz_axis": "at 14° to its shortest bond (to La)"}}}, "structure": {"cell": {"a": 6.322, "b": 7.106, "c": 7.367, "alpha": 61.43, "beta": 85.17, "gamma": 84.68}, "sites": [["La", "2i", 0.1744, 0.1431, 0.1266], ["La", "2i", 0.2806, 0.1963, 0.5938], ["La", "2i", 0.3236, 0.6593, 0.1187], ["Sn", "2i", 0.2236, 0.6604, 0.653], ["C", "2i", 0.4565, 0.0388, 0.9034]], "relaxed_in": "r²SCAN", "starting_structure": "a calculated one from the Alexandria database"}, "ground_state": {"method": "r²SCAN", "program": "dft", "energy_above_hull_meV_per_atom": 64, "magnetic_order": "none"}, "notes_on_the_results": {"notes": ["By Löwdin's projections, Sn's valence shell holds 1.43 s and 3.15 p electrons, of which the p orbital along the axis of Vzz holds 1.08 electrons, and the two across it 1.03 each on average. These counts move charge from anions to cations, so they compare only between sites with like neighbours, and to about 0.03 electron. In our tests an imbalance of under 0.2 electron followed the gradient poorly. In a few test crystals an s electron was worth about +3.6 mm/s of shift, and a p electron −0.4.", "The remaining notes are on the crystal's structure and ground state.", "The crystal lies 64 meV per atom above another structure of this formula, one from the Materials Project in space group Pm-3m."]}, "run_times": {"this_property": ["r²SCAN single point with electric field gradients, 2 runs (10 atoms): 16 s (720 k-points) and 61 s (1,452 k-points) on 16 vCPUs.", "r²SCAN single point (10 atoms, 336 k-points): 22 s on 16 vCPUs (Intel Xeon).", "Together these used 26 vCPU-minutes."]}}